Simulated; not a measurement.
{"formula": "K2SrNb6Cl18", "space_group": "R-3", "property": "surface energy and band edges", "of": {"face": "(1 0 -1 1)", "terminations": ["Cl, with Sr at 0.16 Å beneath it as cut", "Cl, with 2 Cl at 0.68 Å beneath it as cut"]}, "method": {"name": "r²SCAN on a slab, with HSE06 for the band edges that are marked so", "program": "dft", "known_error": "In our tests on ten faces, ionisation energies were on average 0.4 eV off in HSE06 and 0.8 in r²SCAN, and up to 1.1 and 1.7 too low (MgO), and seven faces' affinities 0.3 and 0.4 eV off on average, and up to 0.9 and 1.2; the surface energy is untested."}, "notes": ["The cut breaks 5.8 K–Cl (3.31 to 3.67 Å), 2.3 Sr–Cl (2.92 Å) and 1.2 Nb–Cl (2.63 Å) bonds per nm², for the two new faces together.", "The slab's two sides differ, so its energy and stress are their means, and any pair of numbers is in the order of the terminations.", "The slab is bare and stoichiometric. A learned potential (PET-OMat) chose its cut and starting positions, from which r²SCAN relaxed it, with its middle held. A reconstruction may have been missed.", "The remaining notes are on the crystal's structure and ground state.", "The gap of a halide in r²SCAN is typically 25 to 35% too narrow, by our tests."], "caution": "Some of these results are doubtful; see the notes after them.", "values": {"mean_surface_energy_J_per_m2": 0.23, "ionisation_energy_eV": [5.23, 5.19], "electron_affinity_eV": [4.04, 4.0], "ionisation_energy_hse06_eV": [5.37, 5.35], "electron_affinity_hse06_eV": [3.81, 3.78], "mean_tensile_surface_stress_averaged_over_directions_N_per_m": 0.0, "outer_atoms_move_out_from_slab_middle_A": [{"Cl": 0.1}, {"Cl": 0.03}]}, "structure": {"cell": {"a": 9.397, "c": 26.126}, "sites": [["K", "6c", 0, 0, 0.2777], ["Sr", "3a", 0, 0, 0], ["Nb", "18f", 0.029, 0.1924, 0.5455], ["Cl", "18f", 0.0341, 0.2255, 0.3917], ["Cl", "18f", 0.0425, 0.2758, 0.937], ["Cl", "18f", 0.0727, 0.248, 0.1667]], "relaxed_in": "r²SCAN", "starting_structure": "a measured one from the Crystallography Open Database", "slab": {"atoms": 81, "thickness_A": 23.3, "surface_cell": {"a": 9.4, "b": 10.26, "gamma": 117.3}}}, "ground_state": {"method": "r²SCAN", "program": "dft", "energy_above_hull_meV_per_atom": 0, "magnetic_order": "none"}, "notes_on_the_results": {"notes": ["Another cut of this face gives 0.28 J/m².", "Another cut of this face, which the learned potential puts about as low or lower, wasn't calculated to the end or failed a check."]}, "run_times": {"this_property": ["The learned potential PET-OMat, first guess at the structure, which DFT may not use (27 atoms): 12 s on 4 vCPUs (AMD EPYC).", "The learned potential PET-OMat, screening and relaxations of candidate slabs, 5 runs: from 1.8 min (at most 128 atoms, 1 face) to 9.1 min (at most 128 atoms, 13 faces) on 16 vCPUs, summing to 19 min.", "r²SCAN relaxation in a fixed cell, 10 runs (cell with vacuum): from 26 s (54 atoms, 4 k-points, 6 steps) to 2.4 min (162 atoms, 6 k-points, 4 steps) on 16 vCPUs, summing to 13 min.", "r²SCAN single point, 21 runs: from 12 s (54 atoms, 16 k-points) to 12 min (162 atoms, 24 k-points, cell with vacuum) on 16 vCPUs, summing to 32 min.", "r²SCAN single point, 2 runs (27 atoms, 24 k-points): 46 to 47 s each on 4 vCPUs (Intel Xeon).", "r²SCAN single point with band energies, 5 runs (bands at 14 k-points, cell with vacuum): from 71 s (81 atoms, 6 k-points) to 4.7 min (162 atoms, 6 k-points) on 16 vCPUs, summing to 12 min.", "r²SCAN single point with band energies, 2 runs (27 atoms, bands at 1 k-point): 19 s (16 k-points) and 20 s (25 k-points) on 4 vCPUs (Intel Xeon).", "HSE06 single point with band energies (27 atoms, 25 k-points, bands at 2 k-points): 41 s on 16 vCPUs (AMD EPYC).", "HSE06 single point, 5 runs (cell with vacuum): from 1.8 min (54 atoms, 4 k-points) to 4.8 min (108 atoms, 2 k-points) on 16 vCPUs, summing to 16 min.", "Together these used 25 vCPU-hours.", "These runs were for 6 cuts of its faces together."]}}